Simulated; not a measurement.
{"formula": "VGe", "space_group": "Cmcm", "property": "magnetic ground state among collinear orders", "method": {"name": "r²SCAN", "program": "dft", "known_error": "On metals of V to Ni other than oxides and halides in our tests, it told rightly whether a magnet has a net moment or is an antiferromagnet in 82 of 96, made strong magnets' net moments 14% too large on average, and gave moments to 13 of 22 that have no magnetic order. Its competing phases and elements may have used any of our builds. Put on one zero, their energies agreed within 0.13 meV per atom in nine of ten, but about one magnetic run in fifty ended in another state."}, "notes": ["The moments are spins alone, and a site's is that within a sphere whose radius is about 0.4 of its atom's shortest bond.", "A label such as V1 counts that element's sites, in the structure's order.", "Plain r²SCAN's moments in the antiferromagnetic metals that we tested were about right where the measured ones are large, but 1 to 2 μB too high where those are about 2 μB or less. Plain r²SCAN also gives moments, small or large, to many metals that have no magnetic order."], "caution": "Some of these results are doubtful; see the notes after them.", "values": {"magnetic_order": "antiferromagnetic", "kind_of_order_is_decided_in_this_method": true, "net_moment_μB_per_formula_unit": 0.0, "site_moments_μB": {"V1": [0.92, -0.92], "V2": [1.05, -1.05], "Ge1": [0.05, -0.05], "Ge2": [0.04, -0.04]}, "list_of_orders": [{"order": "the ground state's order (spins opposed in all of the V1–V2 pairs at 2.77 Å, all of the V2–V2 pairs at 2.93 Å and none of the V1–V2 pairs at 3.39 Å)", "energy_meV_per_magnetic_atom": -15.4}, {"order": "spins opposed in all of the V1–V2 pairs at 2.77 Å, all of the V2–V2 pairs at 2.93 Å and all of the V1–V2 pairs at 3.39 Å (0.7 μB on V)", "energy_meV_per_magnetic_atom": -2.3}, {"order": "spins opposed in all of the V1–V2 pairs at 2.77 Å, none of the V2–V2 pairs at 2.93 Å and all of the V1–V2 pairs at 3.39 Å (0.3 μB on V)", "energy_meV_per_magnetic_atom": 0}]}, "structure": {"cell": {"a": 3.28, "b": 9.026, "c": 11.976}, "sites": [["V", "4c", 0, 0.1042, 0.25], ["V", "8f", 0, 0.4346, 0.114], ["Ge", "4c", 0, 0.8163, 0.25], ["Ge", "8f", 0, 0.1448, 0.0442]], "relaxed_in": "r²SCAN", "starting_structure": "a calculated one from the Alexandria database"}, "ground_state": {"method": "r²SCAN", "program": "dft", "energy_above_hull_meV_per_atom": 95}, "notes_on_the_results": {"notes": ["By their coarse meshes of k-points, the list's energies can be several meV off.", "Another structure of this formula, one built by analogy with a form of MnGe, in space group P2_13, lies 20 meV per atom below the crystal.", "Spins are opposed in all of the V1–V2 pairs at 2.77 Å and in all of the V2–V2 pairs at 2.97 Å. The spins form (010) layers 1.5 to 3.0 Å apart, two up and two down.", "This is the lowest state found from 23 collinear starts. The list's distances and energies, per V, are from rougher runs with fewer k-points, on the structure relaxed from parallel spins. With the two compared states relaxed and with the full k-points, this state lies 20 meV per V below the state that parallel spins led to. Some spins of a parallel start turned over by themselves, so there is no relaxed parallel state to compare with. The list leaves out further states, from +0.1 up."]}}